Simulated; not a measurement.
{"formula": "CrGeNbO6", "space_group": "P4_2nm", "property": "band gap and magnetic moments under pressure", "method": {"name": "r²SCAN+U (U = 1 eV on Cr), from cells of slightly less and more volume with the shape and atoms relaxed, at 0 K", "program": "dft", "known_error": "In our tests of r²SCAN on nine mostly stiff crystals without moments, the gap's dE/d ln V was on average 1.0 eV from the measured one and its dE/dP 7 meV per GPa, though a soft crystal's error per GPa can be many times that, and those tests say nothing of a magnet's slopes."}, "notes": ["The remaining notes are on the crystal's structure and ground state.", "In our tests on oxides, the gap in r²SCAN with a U missed measured ones by 0.5 eV on average, and was about as often too wide as too narrow.", "r²SCAN+U can choose the wrong magnetic order, or give one to a crystal that really has none."], "structure": {"cell": {"a": 4.577, "c": 8.903}, "sites": [["Cr", "2a", 0, 0, 0], ["Ge", "2a", 0, 0, 0.3323], ["Nb", "2a", 0, 0, 0.6701], ["O", "4c", 0.1901, 0.1901, 0.1723], ["O", "4c", 0.1913, 0.1913, 0.4929], ["O", "4c", 0.2053, 0.2053, 0.8294]], "relaxed_in": "r²SCAN+U (U = 1 eV on Cr)", "starting_structure": "a calculated one from the Alexandria database"}, "values": {"gap_slope_with_pressure_meV_per_GPa": -12.3, "gap_slope_with_log_volume_eV": 2.84, "least_direct_gap_slope_with_log_volume_eV": 2.03, "log_moment_slope_with_log_volume": 0.2, "hydrostatic_bulk_modulus_GPa": 231}, "ground_state": {"method": "r²SCAN+U", "program": "dft", "energy_above_hull_meV_per_atom": 22, "band_gap_eV": 2.08, "magnetic_order": "antiferromagnetic"}, "notes_on_the_results": {"notes": ["With 2% less and more volume (steps of 0.02 in ln V), and the shape and atoms relaxed, in the same magnetic order, the pressure changes by +4.86 and −4.38 GPa, which is a bulk modulus of 231 GPa. Each 1% of volume changes a by 0.39% and c by 0.22%.", "The r²SCAN+U gap changes by −57 meV when squeezed and by +57 meV when stretched, so dE/d ln V is 2.84 eV and dE/dP is −12.3 meV per GPa.", "The least direct gap changes by −42 meV when squeezed and by +39 meV when stretched, so its dE/d ln V is 2.03 eV and its dE/dP is −8.8 meV per GPa.", "The integral of the spin density's size, which is 0.35 μB per atom, changes by −0.39% when squeezed and by +0.40% when stretched, so d ln m/d ln V is 0.20."]}, "run_times": {"this_property": ["r²SCAN+U relaxation in a fixed cell, 5 runs (18 atoms, 192 k-points, spin-polarised): from 29 s (4 steps) to 47 s (5 steps) on 16 vCPUs (AMD EPYC), summing to 3.1 min.", "r²SCAN+U single point with band energies, 3 runs (18 atoms, 192 k-points, bands at 42 k-points, spin-polarised): 19 to 22 s each on 16 vCPUs (AMD EPYC), summing to 63 s.", "Together these used 67 vCPU-minutes."]}}